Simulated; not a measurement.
{"formula": "RbInOSe", "space_group": "Pmc2_1", "property": "spin–orbit splittings at the band edges", "method": {"name": "r²SCAN with spin–orbit coupling", "program": "dft", "known_error": "In our tests on 11 semiconductors with no atom heavier than tellurium, r²SCAN's split-off energies were typically 5% under the measured ones (in Carrier and Wei, arXiv:cond-mat/0403409), while its gaps are usually too narrow, and its spin splittings have had only one test against measurement (Sakano et al., arXiv:1205.3005)."}, "notes": ["The bands, and so the gap, were made self-consistent with spin–orbit coupling, with no atom moved.", "Coordinates of k are in the reciprocal axes of the conventional cell.", "The remaining notes are on the crystal's structure and ground state.", "The gap of an oxide of Zn, Cd, In or tetravalent Sn in r²SCAN+rVV10 is often half the real one."], "values": {"r²SCAN_gap_without_the_coupling_eV": 1.94, "r²SCAN_gap_with_the_coupling_eV": 1.92, "valence_top_at": "near k = (0.5, 0.42, 0)", "conduction_bottom_at": "Γ", "valence_spin_splitting_meV": 12, "valence_spin_splitting_coefficient_α_eV_Å": 0.1, "conduction_spin_splitting_meV": 0, "conduction_spin_splitting_coefficient_α_eV_Å": 0.1}, "structure": {"cell": {"a": 4.123, "b": 8.341, "c": 6.607}, "sites": [["Rb", "2a", 0, 0.2149, 0], ["In", "2b", 0.5, 0.3853, 0.4344], ["O", "2b", 0.5, 0.4213, 0.1243], ["Se", "2a", 0, 0.2018, 0.5026]], "relaxed_in": "r²SCAN+rVV10", "starting_structure": "a calculated one from the Open Quantum Materials Database"}, "ground_state": {"method": "r²SCAN+rVV10", "program": "dft", "energy_above_hull_meV_per_atom": 151, "magnetic_order": "none"}, "notes_on_the_results": {"notes": ["Without the coupling, neither edge is a threefold level that lies clear of the other bands, so no split-off energy is given.", "Spins at the valence edge: the band's two branches lie 12 meV apart. The edge lies 0.063 Å⁻¹ from the zone-boundary point k = (0.5, 0.5, 0), where time reversal makes them meet, and 2.5 meV higher than the band there. Near that point they part by 2αk, with a linear coefficient α of 0.10 eV Å along [0 1 0] and next to nothing across it. The spins keep mostly to one axis, along [1 0 0]. Their component along it makes up 94% of their squared length, with each direction of k weighted by its splitting squared. Rashba's pattern makes up 26% of the spins' squared length, with the same weights.", "Spins at the conduction edge: the band's two branches lie within 1 meV of each other. Near Γ they part by 2αk, with a linear coefficient α of 0.10 eV Å along [1 0 0], 0.06 along [0 1 0], and next to nothing at right angles to both. The spins circle round the point at right angles to k, in Rashba's pattern. Their component along any one axis makes up at most 72% of their squared length, with each direction of k weighted by its splitting squared. Rashba's pattern makes up 95% of the spins' squared length, with the same weights."]}, "run_times": {"this_property": ["r²SCAN single point, 2 runs (8 atoms): 6 s (54 k-points) and 24 s (168 k-points) on 4 vCPUs (Intel Xeon).", "r²SCAN single point with band energies, 2 runs (8 atoms, 54 k-points): 16 s (bands at 15 k-points) and 38 s (bands at 85 k-points) on 4 vCPUs (Intel Xeon).", "r²SCAN+SOC single point with band energies (8 atoms, 54 k-points, with a search for the band edges over many further k-points): 32 s on 16 vCPUs (Intel Xeon).", "Together these used 14 vCPU-minutes."]}}